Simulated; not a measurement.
{"fragment": "SiH3OC(CF3)(CHC(CF3)(O))", "formula": "SiC5H4O2F6", "face": "Rh(100)", "about": "Part of a network of reactions for the thermal atomic layer deposition of Rh on itself. The slab was cut from the crystal at rev-vdW-DF2's lattice (a = 3.811 Å), and is 7.6 Å thick, with its lowest 60% of atoms held. In rev-vdW-DF2 its surface energy is 14% above that of the lowest face that was tried, (111). In rev-vdW-DF2's tests of this slab with Cl, CO and an adatom, a finer k-mesh than the energies' moved an energy of adsorption by up to 0.01 eV (0.6%), a wider cell (where the site was the same) by 0.007 eV (0.4%), and more held layers by 0.02 eV (1.1%), where the percentages are of those energies' mean size.", "method": "Plane-wave PAW DFT. rev-vdW-DF2 made the structures and vibrations, from starts that learned potentials proposed, and r²SCAN+rVV10, optB88-vdW and RPBE are single points on those structures. optB88-vdW is close kin to rev-vdW-DF2, so their agreement shows little, and RPBE has no dispersion, so it binds large fragments too weakly. A star marks what is adsorbed. Each fragment is alone in its cell on a clean face, where a film that grows is crowded and rough. Energies are electronic, with no zero-point energy unless they say so. The slab is Rh125, with its lowest 75 atoms held, in a cell of 1.82 nm² by 30 Å, with a dipole correction. Its k-mesh is 2×2 shifted for structures and 3×3 shifted for energies, which are extrapolated from a Gaussian smearing of 0.2 eV. Each energy had a search for lower electronic states. rev-vdW-DF2's also tested for a magnet, and the other methods have spin only where it found one. Free molecules and solids were relaxed in rev-vdW-DF2 too, in cells and meshes of their own, and each method has one cutoff for them and the slab. Atoms count as bonded within 1.22 times the sum of their covalent radii plus 0.1 Å, and hollows of different stacking aren't told apart. Wavenumbers are with the slab held still, so by the reduced mass the stretch of a bond to one of its atoms is too low, by up to about half where that atom is much the lighter.", "search": "The learned potential PET-MAD relaxed 112 starts, which were made by bringing the free molecule down onto the face, so a form that lies behind a barrier isn't among them. It then tried 96 changes to the lowest. Another learned potential relaxed 144 more starts. DFT relaxed 4 of the proposed structures.", "known_errors": ["Against 9 binding energies of H, O and small molecules on Ru, Rh and Ir, derived from measurements, the mean absolute error was 0.33 eV (29% of the mean size) in rev-vdW-DF2, 0.49 (43%) in r²SCAN+rVV10, 0.33 (29%) in optB88-vdW and 0.29 (25%) in RPBE. In rev-vdW-DF2, all of them were too strong. RPBE's error is mostly that of NH₃ and two alkanes, which it binds too weakly or not at all. In rev-vdW-DF2, 7 differences between them of over 0.2 eV (0.61 on average) were 25% off, and 100% had the right sign. So rev-vdW-DF2 missed our pass mark (0.2 eV and 25%, with differences under 50% off and 85% right in sign). Trends between faces are barely tested. No measured case had a halogen, a precursor or a large ligand, or was on Mo or a compound.", "A random 75 early fragments were searched again, about three times as hard and from another seed. In rev-vdW-DF2 that found a state over 0.1 eV lower (3% of a mean formation energy) in 6 of them, by at most 0.8 eV. The larger ones among them had had about 50 to 65 starts on PET-MAD, where later ones have 112."], "first_starts_that_became_something_else_on_PET-MAD": {"SiHOC(CF3)(CHC(CF3)(O))* + 2 H*": 23, "cyclo[C(CF3)CHC(CF3)OSiHO]* + 2 H*": 23, "cyclo[C(CF3)CHC(CF3)OSiO]* + 3 H*": 23, "SiOC(CF3)(CHC(CF3)(O))* + 3 H*": 19, "others": 4}, "adsorption_energy_eV": {"reaction": "SiH3OC(CF3)(CHC(CF3)(O))(g) → SiH3OC(CF3)(CHC(CF3)(O))*", "rev-vdW-DF2": -2.7, "r²SCAN+rVV10": -3.39, "optB88-vdW": -2.79, "RPBE": -0.4, "range": "2.99 eV, 129% of their mean size (0.69 eV without RPBE)", "signs": "agree"}, "formation_energy_eV": {"reaction": "2 H2O(g) + 5 CH4(g) + SiH4(g) + 6 HF(g) → SiH3OC(CF3)(CHC(CF3)(O))* + 15 H2(g)", "rev-vdW-DF2": 6.82, "r²SCAN+rVV10": 6.92, "optB88-vdW": 6.43, "RPBE": 10.91, "range": "4.48 eV, 58% of their mean size (0.49 eV without RPBE)", "signs": "agree"}, "desorption": {"about": "Whole, by detailed balance with an ideal gas, assuming that every collision sticks with no barrier, on 15 sites a nm². It may react sooner. The adsorbate's atoms vibrate harmonically on a rigid slab, with imaginary modes and those under 50 cm⁻¹ raised to that, which understates the entropy of what is loosely bound.", "°C": [200, 300, 400], "rev-vdW-DF2_zero_point_change_on_adsorbing_eV": -0.04, "free_energy_of_adsorption_at_10_Pa_eV": {"rev-vdW-DF2": [-1.18, -0.85, -0.54], "r²SCAN+rVV10": [-1.86, -1.54, -1.22], "optB88-vdW": [-1.26, -0.94, -0.63]}, "log10_rate_constant_per_s": {"rev-vdW-DF2": [-8.8, -3.8, -0.4], "r²SCAN+rVV10": [-16.1, -9.9, -5.5], "optB88-vdW": [-9.7, -4.6, -1.0], "range": [7.3, 6.1, 5.1]}, "unbound_at_this_structure_or_too_weakly_bound_for_a_rate_in": ["RPBE"]}, "in_rev-vdW-DF2": {"bonded": "O to 1 Rh (×2); C to 1 Rh (×2); C to 2 Rh", "bonds_to_the_slab_Å": {"O1–Rh(s)": [2.03], "C2–Rh(s)": [2.13], "C3–Rh(s)": [2.31, 2.47], "C5–Rh(s)": [2.07], "O6–Rh(s)": [2.2]}, "own_bonds_Å": {"O1–C2": 1.34, "C2–C3": 1.46, "C3–C5": 1.46, "C5–O6": 1.41, "O6–Si7": 1.73, "Si7–H8": 1.49, "Si7–H9": 1.48, "Si7–H10": 1.49, "C5–C11": 1.53, "C11–F12": 1.36, "C11–F13": 1.37, "C11–F14": 1.35, "C2–C15": 1.53, "C15–F16": 1.35, "C15–F17": 1.36, "C15–F18": 1.36}, "bader_charge_e": -0.77, "bader_charges_e": {"O1": -1.0, "C2": 0.59, "C3": -0.11, "C5": 0.43, "O6": -1.29, "Si7": 2.78, "C11": 1.73, "F12": -0.64, "F13": -0.62, "F14": -0.64, "C15": 1.73, "F16": -0.64, "F17": -0.62, "F18": -0.64}, "work_function_eV": {"clean": 5.37, "with_it": 5.3}, "d_band_centre_of_the_bonded_atoms_when_clean_eV": -1.69, "largest_move_of_a_slab_atom_Å": 0.14, "wavenumbers_cm-1": "39 46 58 59 65 76 85 100 107 145 190 208 223 248 257 282 302 305 365 381 415 455 493 510 533 550 596 644 653 664 670 691 752 779 810 873 887 917 941 971 995 1041 1058 1088 1103 1158 1176 1204 1233 1371 2164 2180 2224 3076", "structure_Å": "O1 0.00 0.00 2.02; C2 1.34 -0.01 2.09; C3 2.10 -1.26 2.07; H4 3.11 -1.20 2.48; C5 1.53 -2.60 2.07; O6 0.12 -2.74 2.14; Si7 -0.97 -2.26 3.39; H8 -1.38 -3.55 4.01; H9 -0.26 -1.40 4.36; H10 -2.13 -1.62 2.71; C11 2.17 -3.59 3.05; F12 1.80 -4.87 2.81; F13 1.77 -3.31 4.33; F14 3.52 -3.52 3.04; C15 1.87 1.06 3.05; F16 3.22 1.12 3.08; F17 1.45 0.81 4.31; F18 1.41 2.30 2.73; Rh(s) -0.56 0.00 0.07; Rh(s) 2.18 0.00 0.13; Rh(s) 2.17 -2.75 0.11; Rh(s) -0.57 -2.77 0.04"}, "doubts": ["Some of these results are doubtful; see the notes after them."], "notes_on_the_results": {"doubts": ["In DFT 3 of its 4 starts didn't stay whole, and the lowest of those became SiHOC(CF3)(CHC(CF3)(O))* + 2 H*, so this minimum may be a high and short-lived one, whose energy is no guide to how strongly the face binds it."]}, "run_times": ["a search for a fragment's poses with the learned potential PET-MAD (143 atoms): 2,786 s on 16 vCPUs (AMD EPYC).", "relaxations with a learned potential, and not DFT (143 atoms): 38 s on one shared H100.", "rev-vdW-DF2 relaxation of a slab, 5 runs (125 to 143 atoms): 209 to 3,483 s each on 16 vCPUs (Intel Xeon).", "a run of the DFT code that needed more memory, 2 runs (125 to 143 atoms): 191 to 249 s each on 16 vCPUs (AMD EPYC).", "rev-vdW-DF2 single point on a slab, with a search for lower electronic states, 2 runs (125 to 143 atoms): 497 to 1,079 s each on 32 vCPUs (AMD EPYC, Intel Xeon).", "r²SCAN+rVV10 single point on a slab, with a search for lower electronic states, 2 runs (125 to 143 atoms): 849 to 852 s each on 16 vCPUs (Intel Xeon).", "optB88-vdW single point on a slab, with a search for lower electronic states, 2 runs (125 to 143 atoms): 173 to 682 s each on 16 vCPUs (AMD EPYC, Intel Xeon).", "RPBE single point on a slab, with a search for lower electronic states, 2 runs (125 to 143 atoms): 144 to 193 s each on 16 vCPUs (AMD EPYC, Intel Xeon).", "rev-vdW-DF2 single point on a slab, with a search for lower electronic states (125 atoms): 90 s on 16 vCPUs (AMD EPYC).", "rev-vdW-DF2 force constants of an adsorbate by finite differences in the DFT code, 3 runs (143 atoms): 1,792 to 3,698 s each on 16 vCPUs (AMD EPYC, Intel Xeon)."]}